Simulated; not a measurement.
{"formula": "CuPS3", "space_group": "C2/m", "property": "effective masses", "method": {"name": "r²SCAN without spin–orbit coupling or phonons, as the bare bands' conductivity masses, averaged over each edge's carriers at 300 K", "program": "The DFT code and BoltzTraP2 26.3.1"}, "notes": ["A carrier's mass is the harmonic mean over directions.", "The distance to the next band is the least at one k-point, among the states within 0.1 eV of the edge.", "Coordinates of k are in the reciprocal axes of the conventional cell.", "The remaining notes are on the crystal's structure and ground state.", "r²SCAN puts Cu's and Ag's filled d levels too high, so such a compound's gap is typically 0.6 to 1.1 eV too narrow, and can close."], "caution": "Some of these results are doubtful; see the notes after them.", "structure": {"cell": {"a": 10.544, "b": 6.463, "c": 7.76, "beta": 125.71}, "sites": [["Cu", "4g", 0, 0.2512, 0], ["P", "4i", 0.3574, 0, 0.2883], ["S", "4h", 0, 0.2598, 0.5], ["S", "4i", 0.1534, 0, 0.2556], ["S", "4i", 0.3476, 0, 0.0188]], "relaxed_in": "r²SCAN", "starting_structure": "a calculated one from the Alexandria database"}, "values": {"electron_mass_mₑ": 0.95, "electron_masses_by_direction_mₑ": {"along b": 0.69, "at 11° from the normal to the bc plane": 0.82, "at 11° from c": 2.0}, "electron_density_of_states_mass_mₑ": 1.0, "effective_density_of_conduction_states_at_300_K_per_cm3": 2.6e+19, "conduction_bottom_at": "zone-boundary point k = (1, 0, −0.5)", "distance_to_the_next_conduction_band_eV": 1.04, "hole_mass_mₑ": 2.0, "hole_masses_by_direction_mₑ": {"at 4° from the normal to the bc plane": 1.4, "at 4° from c": 2.0, "along b": 4.2}, "hole_density_of_states_mass_mₑ": 3.2, "effective_density_of_valence_states_at_300_K_per_cm3": 1.5e+20, "valence_top_at": "near k = (0, 0.67, 0)", "distance_to_the_next_valence_band_eV": 0.19}, "ground_state": {"method": "r²SCAN", "program": "dft", "energy_above_hull_meV_per_atom": 65, "magnetic_order": "none"}, "notes_on_the_results": {"notes": ["The gap of these bands, 0.83 eV, is well under HSE06's with spin–orbit coupling, 1.69, so their edges may be other states than the real ones, or have other shapes.", "The remaining notes are on the crystal's structure and ground state.", "The crystal lies 65 meV per atom above another structure of this formula, one from the Materials Project in space group P4_2/mnm."], "on_the_method": {"known_error": "These bands' gap is far from HSE06's, which our tests don't cover, and a light band's mass can then be off by a factor of two or more."}}, "run_times": {"this_property": ["r²SCAN single point with band energies, 2 runs (10 atoms, 100 k-points): 8 s (bands at 1 k-point) and 16 s (bands at 70 k-points) on 4 vCPUs (AMD EPYC).", "r²SCAN single point with band energies, 4 runs (10 atoms, 100 k-points): from 9 s (bands at 255 k-points) to 11 s (bands at 320 k-points) on 16 vCPUs (AMD EPYC), summing to 40 s.", "BoltzTraP2, band interpolation and Boltzmann transport (10 atoms, 4 bands, 572 irreducible k-points): 8 s on 4 vCPUs (AMD EPYC).", "Together these used 13 vCPU-minutes."]}}